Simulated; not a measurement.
{"formula": "CuTiPSe5", "space_group": "P-1", "property": "point defect", "of": {"defect": "Cu on Ti's site", "site": ["Ti", "2i", 0.2256, 0.4997, 0.4998]}, "method": {"name": "r²SCAN+rVV10 supercell at one k-point, searched from several starting structures in PBEsol, corrected for its size, and set against HSE06's band edges", "program": "VASP 6.6.1, with our DFT code for the band edges and the permittivity, and pydefect 0.10.1 for the correction"}, "notes": ["Charges from +1 to −3 were calculated, in a supercell of 96 atoms whose images lie 11.4 Å apart. There, at one mean-value k-point, away from Γ, VASP relaxed 21 defect structures with PBEsol, and then, with r²SCAN+rVV10, the best at each charge that the defect held. A relaxation stops, often at its first step in the second functional, once it is predicted to gain under 4 meV more in the first or 8 meV in the second, and that gain is counted. One that runs out of steps may have up to 50 meV left. The size correction (after Kumagai and Oba) uses a static permittivity of 6.7 to 19.0 by axis, from our DFT code's perturbation theory with r²SCAN. That functional gives this crystal a direct gap of only 0.40 eV, so the permittivity is a rough one, from a coarse k-mesh that avoids the points of high symmetry. Of two sites it is on the one that is lowest at a charge of −3, by 0.08 eV in PBEsol. Its other charges were started only there, and on another site its levels may differ.", "The remaining notes are on the crystal's structure and ground state.", "r²SCAN+rVV10 puts Cu's and Ag's filled d levels too high, so such a compound's gap is typically 0.6 to 1.1 eV too narrow, and can close."], "caution": "Some of these results are doubtful; see the notes after them.", "values": {"host_band_gap_eV": 0.93, "stable_charges": [0, -1, -2], "further_charges_may_be_stable": true, "transition_levels": [{"charges": "0/-1", "above_valence_band_eV": 0.04, "below_conduction_band_eV": 0.89, "kind": "probably a shallow acceptor"}, {"charges": "-1/-2", "above_valence_band_eV": 0.72, "below_conduction_band_eV": 0.21}], "formation_energy_with_fermi_level_at_valence_band_top_eV": {"0": 1.33, "-1": 1.38, "-2": 2.1, "-3": 3.29}, "formation_energy_with_fermi_level_in_mid_gap_eV": 0.91, "growth_for_these_energies": {"favours_the_defect": "most", "chemical_potentials_from_elements_at_0_K_eV": {"Cu": -0.44, "Ti": -4.06}, "in_equilibrium_with": ["elemental Se", "solid Cu₂PSe₄ from OQMD"]}, "opposite_growth": {"chemical_potentials_from_elements_at_0_K_eV": {"Cu": -0.46, "Ti": -3.69}, "in_equilibrium_with": ["solid TiSe₂ from the Materials Project", "solid TiP₂Se₆ (structure by analogy)", "solid Cu₂P₇ from the Materials Project"], "adds_to_formation_energy_eV": 0.39}, "unpaired_electrons": {"0": null, "-1": null, "-2": 1}, "capture_of_a_carrier": {"charge_before": -2, "captures": "hole", "zero_phonon_line_eV": 0.72, "relaxation_energy_eV": 0.14, "mean_phonon_energy_meV": 19, "huang_rhys_factor": 7.4, "classical_barrier_to_nonradiative_capture_eV": 0.6, "emission_peak_if_radiative_eV": 0.58, "emission_width_at_300_K_eV": 0.21}}, "structure": {"cell": {"a": 7.29, "b": 7.202, "c": 15.276, "alpha": 78.32, "beta": 89.96, "gamma": 76.75}, "sites": [["Cu", "2i", 0.0355, 0.3471, 0.3714], ["Cu", "2i", 0.447, 0.732, 0.8628], ["Ti", "2i", 0.2256, 0.4997, 0.4998], ["Ti", "2i", 0.2727, 0.5028, 0.9999], ["P", "2i", 0.0649, 0.2148, 0.1554], ["P", "2i", 0.4636, 0.6578, 0.6478], ["Se", "2i", 0.0088, 0.4596, 0.8848], ["Se", "2i", 0.0616, 0.2289, 0.529], ["Se", "2i", 0.0925, 0.0806, 0.2943], ["Se", "2i", 0.1534, 0.8667, 0.9257], ["Se", "2i", 0.2516, 0.5549, 0.3283], ["Se", "2i", 0.275, 0.4438, 0.6717], ["Se", "2i", 0.3191, 0.1395, 0.0716], ["Se", "2i", 0.4122, 0.8996, 0.7113], ["Se", "2i", 0.4393, 0.7597, 0.4997], ["Se", "2i", 0.4754, 0.612, 0.1003]], "relaxed_in": "r²SCAN+rVV10", "starting_structure": "a guess, made by putting other elements into another crystal's structure, and relaxing or resizing it with learned potentials"}, "ground_state": {"method": "r²SCAN+rVV10", "program": "our DFT code", "energy_above_hull_meV_per_atom": 0, "magnetic_order": "none"}, "notes_on_the_results": {"notes": ["Aligned by the mean electrostatic potential, HSE06's valence-band top lies 0.24 eV below r²SCAN+rVV10's, and its conduction-band bottom 0.32 eV above r²SCAN+rVV10's, whose gap is 0.37 eV with the supercell's settings. Unless it is said below, a deep level stays put while those edges move, so its depth changes by that edge's shift.", "At a charge of 0 the hole has a wide orbital made of the band's own states, so that hole's energy is counted from the valence-band top, and moves with it from r²SCAN to HSE06.", "At a charge of −2, with one unpaired electron and 49% of the atoms' spin on one Cu and one Se, it has 5 Se at 2.48 to 2.60 Å and 2 Cu at 2.98 to 3.12 Å, where Ti had 6 Se at 2.48 to 2.71 Å and 2 Cu at 2.93 Å (of which 1 Se is now 3.22 Å away). At a charge of −1, with two unpaired electrons and 35% of the atoms' spin on one Cu and one Se, it has 6 Se at 2.50 to 3.02 Å and 1 Cu at 3.03 Å, where Ti had 6 Se at 2.48 to 2.71 Å and 2 Cu at 2.93 Å (of which 1 Cu is now 3.16 Å away). At a charge of 0, with three unpaired electrons, it has 6 Se at 2.50 to 3.04 Å and 1 Cu at 3.02 Å, where Ti had 6 Se at 2.48 to 2.71 Å and 2 Cu at 2.93 Å (of which 1 Cu is now 3.16 Å away).", "At a charge of −2 the defect can capture a hole from the valence-band top, which frees 0.72 eV. The atoms then move, by 2.4 amu^½ Å in mass-weighted distance, and give 0.14 eV to phonons, so the emission peaks at 0.58 eV. Of that relaxation, 0.04 eV is the correction for the cell's size, mostly for the ions' polarisation beyond it. The motion and its forces are only those within the cell. By the forces that set off that motion, the phonons' mean energy is 19 meV, and so the Huang–Rhys factor is 7.4. That makes the band 0.12 eV wide at half its height in the cold, and 0.21 eV at 300 K. The two states' parabolas cross 0.60 eV up, which is the classical barrier to capture without light. Any error in HSE06's gap passes into these energies. Stiff modes rule the phonons' mean energy, so the Huang–Rhys factor is a lower bound. In our tests in GaN, this method's emission peaks were 0.15 to 0.9 eV too low.", "Where Cu has a partly filled d or f shell, its levels are less sure, since r²SCAN misplaces such a shell. The spin isn't settled, since with one unpaired electron the charge of 0 lies only about 0.01 eV higher than with three; and with no unpaired electrons the charge of −1 lies only about 0.05 eV higher than with two. That near the conduction-band bottom, and at so high a charge, (−1/−2) may not lie in the gap at all, given the error of the correction for the cell's size. Not every starting structure settled in the search for a distortion that traps a hole at a charge of −3, so a lower state at a charge of −2 may have been missed.", "The closed shell at a charge of −3 didn't come out stable, but may be, since in r²SCAN the size correction and the valence-band top's move to HSE06's come to over two thirds of its level's height.", "With the Fermi level at the valence-band top, the formation energy is 1.43 eV at a charge of +1. By these runs that charge is never stable, and in a larger cell the defect may not keep it.", "The level (0/−1) is probably shallow, since nearly all of its depth is the correction for the cell's size. At a charge of −3, where it isn't stable, the last carriers may be the band's own, which only so small a cell holds near the defect. The level (−1/−2) lies inside r²SCAN's own conduction band, and would leave the gap if it moved with that edge to HSE06's. Each charge's spin was chosen at a k-point that splits degenerate levels, and in PBEsol unless another came close there, so a higher one may be the true one. Only the nearest neighbours are listed, so longer bonds may be left out."], "on_the_method": {"known_error": "This sort of defect wasn't checked systematically, but donors' levels deeper than 0.1 eV were 0.4 eV from measured ones on average, and anion vacancies' 0.6 eV; formation energies were 0.5 eV off for Schottky and Frenkel pairs, nearly all in halides, and a like calculation of neutral oxygen vacancies was 0.8 eV off."}}, "run_times": {"this_property": ["Our DFT code, r²SCAN single point, 2 runs (32 atoms): 12 s (16 k-points) and 31 s (60 k-points) on 16 vCPUs (AMD EPYC).", "Our DFT code, r²SCAN single point with band energies, 3 runs (32 atoms): from 21 s (24 k-points, bands at 4 k-points) to 87 s (36 k-points, bands at 134 k-points) on 16 vCPUs, summing to 2.4 min.", "Our DFT code, HSE06 single point with band energies (32 atoms, 12 k-points, bands at 2 k-points): 5.8 min on 32 vCPUs (Intel Xeon).", "Our DFT code, HSE06 single point (32 atoms, 12 k-points): 4.2 min on 32 vCPUs (Intel Xeon).", "Our DFT code, r²SCAN DFPT permittivity and Born charges with their ground state (32 atoms, 12 k-points): 32 min on 16 vCPUs (AMD EPYC).", "Our DFT code, r²SCAN DFPT Γ-point phonons with their ground state (32 atoms, 12 k-points): 2.6 min on 16 vCPUs (AMD EPYC).", "pydefect, finite-size charge corrections, 25 runs: 2 to 3 s each on 4 vCPUs, summing to 61 s.", "Its runs, timed or not, include those on the perfect crystal, and any on an element, but not those behind its hull of competing phases."]}}